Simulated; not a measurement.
{"property": "migration barrier of a dopant or an impurity", "host": "SiC", "host_structure": "4H", "guest": "V", "defect": "interstitial V", "charge": 0, "unpaired_electrons": 1, "choice_of_charge": "A rough first look in r²SCAN tried the charges +4, +3, +2, +1 and 0. This one was taken as the lowest of those over part of the gap. It needn't be the stable one at a given Fermi level.", "definition": "The highest point of the lowest path that was found on which the guest can travel without end in at least one direction, counted from the defect's lowest form (a form is a relaxed local minimum), at a fixed charge and spin. As for diffusion in equilibrium, the path needn't pass through that form, though a guest that starts there has to get out of it first. The guest may take a host atom's site while that atom stays beside it (within 3.3 Å for the lowest form, unless the path has a lower one, and about 4.7 Å on the way, or 0.3 Å more in the larger cell). It leaves out the energy to form the defect, and any trapping at others.", "method": "Plane-wave PAW DFT in our DFT code, on the host's r²SCAN lattice, with the supercell fixed and all atoms free. Forms were relaxed from many starts and joined by climbing-image elastic bands, in r²SCAN at 420 eV, in 96 sites with one mean-value k-point. The search then went on from its low forms and hops in 400 sites with one mean-value k-point. In all it took 217 relaxations and 223 bands in r²SCAN. r²SCAN's barrier is from single points on the deciding structures, at 520 eV with 2×2×2 k-points. HSE06's adds to each of those the change from r²SCAN to HSE06 in the 96-site cell, where both relaxed the forms and the bands. HSE06 had no search of its own. The number of unpaired electrons was held, and a path on which it changes could be lower. There is no zero-point, thermal, spin–orbit or added dispersion term.", "known_errors": "Against measured barriers of interstitials, r²SCAN missed 13 in covalent semiconductors, mostly silicon, by 0.11 eV on average (at worst 0.75 too low); 5 of H, Li and He in TiO₂, SnO₂ and In₂O₃ by 0.42 eV on average (at worst 1.15 too low); and 10 loosely measured ones, most in nitrides, by 0.43 eV on average (at worst 1.15 too low). HSE06 did about as well. None was of a halogen or in HfO₂, ZrO₂ or Al₂O₃, and a measured barrier can include trapping or be along a harder direction. The search can miss a lower form or path. A second one, with other random starts and twice the effort, moved 3 of 97 barriers by over 0.1 eV. VASP, on the same structures, came within 0.02 eV of 18 r²SCAN barriers of closed-shell defects in hosts with a gap, on average, and 0.11 at worst.", "doubts": ["Some of these results are doubtful; see the notes after them."], "migration_barrier_eV": {"r2SCAN": 2.97, "HSE06": 3.07}, "r2SCAN_barrier_is_for_travel": "within the (0 0 1) plane", "directions": {"about": "These are r²SCAN's as relaxed, and those by extent count from form A. Directions and planes are in the conventional cell, and stand for their equivalents, which together may span more dimensions than one path does. All but the lowest had a lighter search, and so are upper bounds.", "r2SCAN_barriers_by_extent_of_travel_eV": {"within the (0 0 1) plane": 2.97, "in all three dimensions": 3.57}}, "path": {"about": "Structures and energies here are r²SCAN's as relaxed, before the final single points, and energies count from form A. A letter stands for all of a form's copies by symmetry, and a hop may be taken either way. Up to five of the lowest forms are listed, with those on the path. Other atoms than those named may lie well off their sites.", "forms": {"A": {"r2SCAN_energy_eV": 0.0, "is": "V between the sites. Nearest to the guest are 6 C at 2.15 to 2.32 Å, 3 Si at 2.16 Å and at least 3 Si at 2.47 Å."}, "B": {"r2SCAN_energy_eV": 0.88, "is": "V between the sites. Nearest to the guest are 1 C at 1.78 Å, 3 C at 2.09 to 2.13 Å and 1 Si at 2.22 Å."}, "C": {"r2SCAN_energy_eV": 1.07, "is": "V between the sites. Nearest to the guest are 1 C at 1.78 Å, 3 C at 2.09 to 2.14 Å and 1 Si at 2.22 Å."}, "D": {"r2SCAN_energy_eV": 1.23, "is": "V between the sites. Nearest to the guest are 4 Si at 2.09 to 2.11 Å and 6 C at 2.20 to 2.25 Å."}, "E": {"r2SCAN_energy_eV": 1.64, "is": "V between the sites. Nearest to the guest are 6 C at 2.09 to 2.32 Å and 4 Si at 2.14 to 2.19 Å."}, "F": {"r2SCAN_energy_eV": 2.67, "is": "V between the sites. Nearest to the guest are 1 C at 1.72 Å and 2 Si at 2.11 to 2.14 Å."}}, "hops": [{"hop": 1, "between": ["A", "F"], "largest_moves": "V by 1.7 Å", "r2SCAN_energies_along_it_eV": [0.0, 0.92, 2.01, 2.97, 2.92, 2.84, 2.67], "is_the_highest": true, "its_moments_or_occupations_change_on_the_way": true}], "a_sequence_of_hops_that_repeats": [1, 1], "at_the_highest_saddle": "Nearest to the guest are 1 C at 1.83 Å, 2 C at 2.04 to 2.13 Å and 2 Si at 2.12 to 2.21 Å."}, "other_spins_with_energies_over_this_lowest_form": [{"unpaired_electrons": 3, "lowest_form_eV": {"r2SCAN_in_the_smaller_cell": 0.62}, "top_of_its_path_eV": {"r2SCAN_in_the_smaller_cell": 2.99}}], "r2SCAN_as_relaxed_by_sites_in_the_supercell_eV": {"96": 2.98, "400": 2.97, "96, for the larger cell's form and saddle": 2.98}, "structures": {"about": "The cells are the host's r²SCAN ones. The atoms are those within 4.5 Å of the guest, in Å from it, as r²SCAN relaxed them. The saddle needn't lie beside the lowest form.", "space_group": "P6_3mc (186)", "conventional_cell_ang": [[3.078, 0.0, 0.0], [-1.539, 2.665, 0.0], [0.0, 0.0, 10.077]], "supercell_ang": [[15.388, 0.0, 0.0], [-7.694, 13.326, 0.0], [0.0, 0.0, 20.153]], "lowest_form": ["V 0.00 0.00 0.00", "C -1.62 0.93 1.07", "C 0.00 -1.87 1.07", "C 1.62 0.93 1.07", "Si 1.69 0.98 -0.91", "Si -1.70 0.98 -0.91", "Si 0.00 -1.96 -0.91", "C 0.00 1.80 -1.47", "C 1.56 -0.90 -1.47", "C -1.56 -0.90 -1.47", "Si 0.00 1.82 1.67", "Si 1.57 -0.91 1.67", "Si -1.57 -0.91 1.67", "Si 0.00 3.57 -0.85", "Si 3.09 -1.78 -0.85", "Si -3.09 -1.78 -0.85", "C 0.00 3.57 1.03", "C 3.10 -1.79 1.03", "C -3.10 -1.79 1.03", "Si 1.54 -0.89 -3.37", "Si 0.00 1.77 -3.37", "Si -1.54 -0.89 -3.37", "Si 3.10 1.79 1.67", "Si -3.10 1.79 1.67", "Si 0.00 -3.58 1.67", "C 3.16 1.82 -1.53", "C -3.16 1.82 -1.53", "C 0.00 -3.65 -1.53", "C 0.00 1.78 3.55", "C 1.54 -0.89 3.55", "C -1.54 -0.89 3.55", "C 0.00 0.00 -4.00", "Si 0.00 0.00 4.17"], "highest_saddle": ["V 0.00 0.00 0.00", "C 1.73 -0.30 0.50", "C -1.96 -0.18 0.55", "Si -0.80 1.10 1.62", "C -0.16 0.71 -2.01", "Si 1.54 -0.24 -1.57", "Si -1.85 -0.22 -1.41", "C -0.20 2.53 0.54", "Si 1.44 -1.97 1.20", "C -0.18 -2.73 0.53", "Si -0.19 2.49 -1.36", "Si -1.79 -1.93 1.20", "Si -0.19 -2.80 -1.38", "C 1.39 -2.01 -2.06", "Si 3.00 0.74 1.19", "C -1.76 -1.97 -2.02", "C -0.24 0.76 3.30", "Si -3.36 0.78 1.23", "C 2.99 0.75 -2.04", "Si 1.35 3.37 1.19", "C 1.35 -1.93 3.08", "C 2.91 2.51 0.55", "Si -0.20 -1.05 3.73", "C -3.31 0.74 -2.00", "Si -0.19 0.70 -3.88", "Si -1.78 3.39 1.20", "C -1.75 -1.92 3.08", "Si 2.90 2.50 -1.34", "C 1.35 3.38 -1.97", "C 2.93 -2.88 0.55", "C -3.32 2.53 0.55", "C -1.74 3.37 -1.97", "C 2.89 0.74 3.08", "Si 1.35 1.63 3.74", "Si 2.92 -2.86 -1.35", "Si -3.29 2.51 -1.34", "C -3.29 -2.84 0.55"]}, "notes_on_the_results": {"doubts": ["The lowest form's or the saddle's largest moves, in the smaller cell and then in HSE06, add up to over 0.8 Å, so HSE06's value is less sure."]}, "warnings_in_any_run_including_those_set_aside": {"cutoff_below_recommended": "The cutoff of 420 eV is below the recommended 500 eV.", "changed_orbitals": "An atom's p, d or f electrons moved to other orbitals or atoms between two SCF runs.", "lost_moment": "At image 5: An atom or the cell lost its initial magnetic moment.", "changed_spin": "The magnetic moment of an atom or the cell changed by 0.2 Bohr magnetons between two SCF runs.", "neb_electronic_states": "The barrier may be based on energies from two different electronic states.", "neb_end_point": "The last end point has a residual force of 0.113 eV/Å, so the barrier from this end point is underestimated.", "barrier_in_doubt": "The path is highest at an end point, so it has no barrier, to the accuracy of force_tolerance."}, "run_times": ["a first look at one charge, with several r²SCAN relaxations side by side, in our DFT code (97 atoms): 433 s on 16 vCPUs (AMD EPYC).", "a stretch of the search, which is many r²SCAN relaxations and elastic bands, in our DFT code, 8 runs (97 atoms): 423 to 7,312 s each on 16 vCPUs (AMD EPYC, Intel Xeon).", "a stretch of the search, which is many r²SCAN relaxations and elastic bands, in our DFT code, 6 runs (97 to 401 atoms): 3,042 to 9,218 s each on 32 vCPUs (AMD EPYC, Intel Xeon).", "r²SCAN single point, in our DFT code, 7 runs (97 atoms): 12 to 36 s each on 16 vCPUs (AMD EPYC, Intel Xeon).", "r²SCAN single point, at the higher cutoff and on the finer mesh, in our DFT code, 2 runs (401 atoms): 743 to 773 s each on 16 vCPUs (AMD EPYC).", "relaxations in r²SCAN and then in HSE06, in our DFT code (97 atoms): 118 s on 16 vCPUs (AMD EPYC).", "elastic bands in r²SCAN and then in HSE06, with their ends' relaxations, in our DFT code (97 atoms): 2,886 s on 16 vCPUs (AMD EPYC).", "HSE06 single point, in our DFT code (97 atoms): 87 s on 16 vCPUs (AMD EPYC)."]}